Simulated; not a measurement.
{"formula": "NiMnSc2O6", "space_group": "P2_1/c", "property": "lattice thermal conductivity", "of": {"temperature_K": 300}, "method": {"name": "the phonons' Boltzmann equation with three-phonon, four-phonon and isotope scattering but none by spins, and wave-like tunnelling between branches, on forces from r²SCAN+U", "program": "The DFT code, phono3py 4.13 and FourPhonon 1.3, with our own scripts for the force constants", "known_error": "In our test of r²SCAN near 300 K on 44 crystals that are bonded in three dimensions, it lay typically 13% above single crystals' measured values and 50% above polycrystals', and one in ten was off by a factor of 2. None of those was a metal or a magnet, or held hydrogen."}, "notes": ["The crystal is taken as perfectly ordered, and any mixing of its elements on one kind of site, as in a solid solution, would usually lower the conductivity, and greatly if their masses differ widely.", "The conductivity is a mean over directions, for the perfect lattice as it is at 0 K, whether or not that survives to this temperature.", "The force constants were fitted to the forces in 70 randomly displaced supercells, with Born charges found by perturbation theory with PBEsol+U, on the crystal as relaxed in that, with a U of 3.9 eV on Mn and 6.2 eV on Ni.", "The forces are those of the ferromagnetic state that was calculated, at 0 K. Heat that the spins carry is left out, and so is their scattering of phonons. That scattering would lower the lattice's part, above all where the spins are disordered. In our test at 300 K, MnF₂, MnO and MnTe, and NiO and Fe₂O₃ with a U, came out at 0.7 to 1.4 times their measured conductivities, but Cr₂O₃ at 3.4 times.", "The strongest bonds set the cubic forces' share, which says little of a loosely held atom.", "The carriers' medians are weighted by the heat that each mode carries, and that of the free path needn't be the product of the other two. These medians follow whichever modes still carry the heat, so more scattering can raise them.", "Branches are counted from the lowest at each wavevector.", "The phonons' mesh has 315 wavevectors, and a listed mode's share of the heat is that of all its equivalent wavevectors together. The modes nearest Γ also stand for the longer waves that the mesh misses, so their shares, and those of the lowest frequencies, depend on the mesh.", "Tunnelling between branches is in the conductivity, and is left out of the shares of the heat and of the medians.", "The grains' walls are taken to scatter every phonon. The values by axis within one grain have the bulk crystal's tunnelling.", "An element's sites are numbered in the order in which the structure lists them.", "The heat capacity and the diffusivity too are the vibrations' alone.", "Wavevectors q are in the reciprocal axes of the conventional cell.", "The remaining notes are on the crystal's structure and ground state.", "In our tests on oxides, the gap in r²SCAN with a U missed measured ones by 0.5 eV on average, and was about as often too wide as too narrow.", "r²SCAN+U can choose the wrong magnetic order, or give one to a crystal that really has none."], "values": {"conductivity_W_per_m_K": 4.9, "conductivity_by_axis_W_per_m_K": {"a": 5.0, "b": 5.3, "c": 4.6}, "principal_conductivities_W_per_m_K": [4.5, 5.0, 5.3], "isotopically_pure_conductivity_W_per_m_K": 4.9, "conductivity_in_100_nm_grains_W_per_m_K": 3.8, "conductivity_by_axis_within_one_100_nm_grain_W_per_m_K": {"a": 3.9, "b": 4.0, "c": 3.5}, "frequency_below_which_heat_is_carried_in_100_nm_grains_cm-1": {"50%": 105, "90%": 321}, "percent_of_heat_by_the_lowest_three_branches_in_100_nm_grains": 56, "lattice_thermal_diffusivity_mm2_per_s": 1.6, "isochoric_heat_capacity_MJ_per_m3_K": 3.14, "heat_carriers": {"median_free_path_nm": 20, "median_speed_km_per_s": 3.9, "median_lifetime_ps": 5.0, "percent_of_heat_capacity_that_carries_half_the_heat": 0.53}, "frequency_below_which_heat_is_carried_cm-1": {"50%": 80, "90%": 289}, "percent_of_heat_by_frequency_cm-1": {"0 to 50": 17, "50 to 100": 42, "100 to 150": 14, "150 to 200": 8, "200 to 250": 6, "250 to 300": 4, "300 to 350": 3, "350 to 400": 1, "over 400": 4}, "percent_of_heat_by_branch": {"1": 22, "2": 23, "3": 22, "4": 4, "5": 2, "6": 2, "7 to 60": 25}, "modes_that_carry_the_most_heat": [{"branch": 3, "at": "q = (0, 1/7, 0)", "equivalent_wavevectors": 2, "frequency_cm-1": 80, "speed_km_per_s": 8.9, "lifetime_ps": 14, "percent_of_heat": 6.6}, {"branch": 3, "at": "q = (1/9, 0, 0)", "equivalent_wavevectors": 2, "frequency_cm-1": 68, "speed_km_per_s": 7.5, "lifetime_ps": 14, "percent_of_heat": 4.4}, {"branch": 1, "at": "q = (0, 0, 1/5)", "equivalent_wavevectors": 2, "frequency_cm-1": 35, "speed_km_per_s": 4.0, "lifetime_ps": 46, "percent_of_heat": 4.1}, {"branch": 2, "at": "q = (1/9, 1/7, −1/5)", "equivalent_wavevectors": 4, "frequency_cm-1": 56, "speed_km_per_s": 4.5, "lifetime_ps": 18, "percent_of_heat": 3.5}, {"branch": 3, "at": "q = (1/9, 0, −1/5)", "equivalent_wavevectors": 2, "frequency_cm-1": 66, "speed_km_per_s": 7.7, "lifetime_ps": 10, "percent_of_heat": 3.3}, {"branch": 1, "at": "q = (1/9, 0, −1/5)", "equivalent_wavevectors": 2, "frequency_cm-1": 34, "speed_km_per_s": 3.9, "lifetime_ps": 32, "percent_of_heat": 2.6}, {"branch": 1, "at": "q = (0, 1/7, 0)", "equivalent_wavevectors": 2, "frequency_cm-1": 41, "speed_km_per_s": 4.5, "lifetime_ps": 19, "percent_of_heat": 2.4}, {"branch": 2, "at": "q = (0, 0, 1/5)", "equivalent_wavevectors": 2, "frequency_cm-1": 42, "speed_km_per_s": 4.6, "lifetime_ps": 18, "percent_of_heat": 2.1}], "heat_capacity_weighted_anharmonic_linewidth_percent_of_frequency": 2.6, "cubic_forces_at_classical_thermal_displacements_percent_of_harmonic": 14, "four_phonon_percent_of_heat_carrying_phonons_scattering": 14, "tunnelling_percent_of_conductivity": 15}, "structure": {"cell": {"a": 4.997, "b": 5.346, "c": 8.85, "beta": 123.5}, "sites": [["Ni", "2a", 0, 0, 0], ["Mn", "2d", 0.5, 0, 0.5], ["Sc", "4e", 0.2184, 0.0749, 0.7458], ["O", "4e", 0.1305, 0.1824, 0.4359], ["O", "4e", 0.2486, 0.7024, 0.4241], ["O", "4e", 0.3997, 0.0597, 0.2608]], "relaxed_in": "r²SCAN+U (U = 2.4 eV on Ni and 1.7 eV on Mn)", "starting_structure": "a calculated one from the Materials Project"}, "ground_state": {"method": "r²SCAN+U", "program": "dft", "energy_above_hull_meV_per_atom": 22, "magnetic_order": "ferromagnetic"}, "notes_on_the_results": {"notes": ["The direction of the lowest principal value lies 2° from the normal to a and b.", "The conductivity would be 16% higher without four-phonon scattering, and unchanged in the relaxation-time approximation.", "Our own correction for the longest sound waves, which phono3py's mesh samples poorly, gives 16% of the conductivity.", "Tunnelling isn't calculated again for the mean values without four-phonon scattering, with one isotope of each element and in grains, but is held at 0.74 W/(m K).", "By the fitted force constants, the lowest optical mode at Γ is 96 cm⁻¹, with 47% of its kinetic energy on O (27% on O1 and 18% on O2), 29% on Sc and 15% on Mn; and the lowest mode of the waves that double the cell, at q = (0, 0, 1/2), is 84 cm⁻¹, moving the atoms mostly along a, with 35% of its kinetic energy on O (15% on O1 and 11% on O2), 29% on Sc, 20% on Ni and 16% on Mn.", "A separate calculation of its harmonic spectrum, by frozen waves, found no imaginary mode at its own wavevectors."]}, "run_times": {"this_property": ["Drawing of randomly displaced supercells: 2 s on 4 vCPUs (AMD EPYC).", "r²SCAN+U single point, 74 runs (spin-polarised): from 17 s (60 atoms, 6 k-points) to 90 s (100 atoms, 2×2×2 k-mesh) on 16 vCPUs (AMD EPYC), summing to 45 min.", "PBEsol+U single point (20 atoms, 60 k-points, spin-polarised): 17 s on 4 vCPUs (AMD EPYC).", "PBEsol+U single point (20 atoms, 200 k-points, spin-polarised): 15 s on 16 vCPUs (AMD EPYC).", "PBEsol+U relaxation (20 atoms, 60 k-points, spin-polarised, 5 steps): 16 s on 16 vCPUs (AMD EPYC).", "PBEsol+U single point with band energies, 3 runs (20 atoms, 200 k-points, spin-polarised): from 12 s (bands at 59 k-points) to 27 s (bands at 127 k-points) on 16 vCPUs (AMD EPYC), summing to 59 s.", "PBEsol+U DFPT permittivity and Born charges with their ground state (20 atoms, 72 k-points, 384-point k-mesh for the field's response in a reduced basis, spin-polarised): 4.7 min on 16 vCPUs (AMD EPYC).", "phono3py and FourPhonon, phonon Boltzmann transport with three-phonon scattering and randomly sampled four-phonon processes, after a fit of force constants to given forces (20 atoms, 315 three-phonon q-points): 5.3 min on 16 vCPUs (Intel Xeon).", "Together these used 15 vCPU-hours."]}}